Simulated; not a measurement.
{"formula": "LaAc(BO3)2", "space_group": "C2/c", "property": "relaxed structure and formation energy", "method": {"name": "r²SCAN", "program": "dft", "known_error": "On oxides and halides in our tests, it missed measured formation enthalpies by 0.07 eV per atom and volumes by 1% on average."}, "notes": ["A learned potential took the relaxation's first steps, and DFT finished it. No distortion of lower symmetry was looked for, except any that an order of spins or orbitals brings, so the crystal may be unstable against one.", "The values with spin–orbit coupling rest on a further run, with no atom moved. All the others leave it out.", "The hull is built from a list of measured and predicted phases of these elements, in the same method. Most of those were relaxed by a learned potential and then loosely by DFT, which in a few left the potential's cell as it was.", "A label such as O1 counts that element's sites, in the structure's order.", "Our list of phases has no other structure of this formula, so none was compared.", "Actinium has no stable isotope, so this crystal is radioactive.", "The gap in r²SCAN is typically 20 to 30% too narrow, by our tests."], "structure": {"cell": {"a": 8.592, "b": 9.926, "c": 6.813, "beta": 110.66}, "sites": [["La", "4e", 0, 0.0992, 0.25], ["Ac", "4e", 0, 0.6516, 0.25], ["B", "8f", 0.2431, 0.3862, 0.2138], ["O", "8f", 0.1026, 0.1189, 0.6294], ["O", "8f", 0.1572, 0.269, 0.1445], ["O", "8f", 0.1879, 0.4941, 0.6114]], "relaxed_in": "r²SCAN", "before_relaxation": {"source": "a calculated one from the Alexandria database", "space_group": "C2/c", "cell": {"a": 8.634, "b": 9.998, "c": 6.838, "beta": 110.44}, "sites": [["La", "4e", 0, 0.1002, 0.25], ["Ac", "4e", 0, 0.6533, 0.25], ["B", "8f", 0.2422, 0.3875, 0.2165], ["O", "8f", 0.1026, 0.1189, 0.628], ["O", "8f", 0.1553, 0.271, 0.1449], ["O", "8f", 0.1877, 0.4916, 0.6181]]}}, "values": {"formation_energy_eV_per_atom": -3.324, "energy_above_hull_meV_per_atom": 31, "cohesive_energy_eV_per_atom": 7.01, "band_gap_eV": 5.13, "gap_is_direct": false, "least_direct_gap_eV": 5.36, "density_g_per_cm3": 5.91, "volume_Å3_per_atom": 13.59, "magnetic_order": "none", "formation_energy_with_spin_orbit_eV_per_atom": -3.322, "band_gap_with_spin_orbit_eV": 5.14, "least_direct_gap_with_spin_orbit_eV": 5.35, "dimensions_of_bonding": 3, "is_polar": false, "nearest_neighbours_Å": {"B–O": 1.37, "La–O": 2.42, "Ac–O": 2.58}, "neighbours": {"La": "8 O at 2.42 to 2.67 Å", "Ac": "10 O at 2.58 to 3.01 Å", "B": "3 O (1 at 1.37 and 2 at 1.38 Å)", "O1": "1 B at 1.38 Å, 2 La at 2.43 and 2.58 Å and 1 Ac at 2.67 Å", "O2": "1 B at 1.37 Å, 1 La at 2.42 Å and 2 Ac at 2.67 and 3.01 Å", "O3": "1 B at 1.38 Å, 2 Ac at 2.58 and 2.88 Å and 1 La at 2.67 Å"}, "shortest_distances_of_other_pairs_Å": {"Ac–B": 3.14, "La–La": 3.93}, "lowest_mixture_of_other_formulas": [{"formula": "AcBO3", "space_group": "Pnma", "share_of_atoms": 0.5, "formation_energy_eV_per_atom": -3.366, "structure_is_by_analogy": true}, {"formula": "LaBO3", "space_group": "Pnma", "share_of_atoms": 0.5, "formation_energy_eV_per_atom": -3.343, "structure_is_from": "the Materials Project"}], "energy_above_that_mixture_meV_per_atom": 31}, "notes_on_the_results": {"notes": ["Through its 8 O, La shares edges with 2 La, 5 Ac and 2 B, and corners with 2 Ac and 4 B. Through its 10 O, Ac shares edges with 5 La, 4 Ac and 4 B, and corners with 2 La and 2 B. Through its 3 O, B shares edges with 1 La and 2 Ac, and corners with 2 La and 1 Ac.", "The formation energy is relative to double hcp La, fcc Ac, α-rhombohedral B and O₂ molecules.", "No moments survive from a start with parallel spins.", "The band gap is indirect, from the zone-boundary point k = (0, 1, 0) to Γ. The least direct gap lies at a point near k = (0.15, 1, −0.21). Here k is in the reciprocal axes of the conventional cell."]}, "run_times": {"relaxation_and_ground_state": ["The learned potential PET-MAD, first guess at the structure, which DFT may not use (20 atoms): 16 s on 4 vCPUs (AMD EPYC).", "r²SCAN single point, 2 runs (20 atoms): 14 s (3×3×3 k-mesh) and 67 s (45 k-points, spin-polarised) on 4 vCPUs (Intel Xeon).", "r²SCAN single point (20 atoms, 160 k-points): 8 s on 16 vCPUs (AMD EPYC).", "r²SCAN relaxation (20 atoms, 45 k-points, 9 steps): 51 s on 16 vCPUs (Intel Xeon).", "r²SCAN single point with band energies, 2 runs (20 atoms, 45 k-points): 8 s (bands at 32 k-points) and 24 s (bands at 89 k-points) on 16 vCPUs.", "r²SCAN single point with band energies (20 atoms, 45 k-points, bands at 22 k-points): 28 s on 4 vCPUs (Intel Xeon).", "r²SCAN+SOC single point with band energies (20 atoms, 3×3×3 k-mesh, bands at 13 k-points): 63 s on 16 vCPUs (Intel Xeon).", "Together these used 49 vCPU-minutes."]}}